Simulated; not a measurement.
{"subject": "Diffusion of one Ru adatom on Ni(111) under 1.5% of biaxial compression", "series": ["Adatoms on Ni(111) under 1.5% of biaxial compression, in which the adatom changes", "Ru adatoms on Ni(111), under strain, in which the biaxial strain changes"], "substrate": "The cell has Ni₆₄ and one adatom, in 9.90 × 9.90 Å at 60°, and is 22.0 Å high. It was cut from the fcc crystal (a = 3.554 Å in RPBE), with close-packed rows along x, and its lowest 32 atoms are held. In RPBE the slab's moments of over 0.3 μB are all parallel. The clean slab was relaxed in each semilocal method, also from one random shake, which found nothing lower by over 0.02 eV. No other reconstruction was tried, whatever the real face does.", "method": {"RPBE": "Plane-wave PAW in the DFT code, with a cutoff of 420 eV (the middle of a smooth one), 3 × 3 k-points centred on Γ, Gaussian smearing of 0.15 eV extrapolated to zero, and a dipole correction. Spin is collinear, with a free moment. Each site and saddle is converged to 0.03 eV/Å on DFT's own forces, and each saddle's DFT curvature along its path is negative or nearly zero, unless a doubt says otherwise. Forces had an SCF tolerance of 1e-6 eV an atom, which is looser than the default. Each energy had the default, and the program's search for lower electronic states. In a magnetic slab that search keeps the order of the slab's moments.", "r²SCAN+rVV10": "Converged in the same way at its own lattice constant (-2.5%), with a cutoff of 510 eV. Its points began at RPBE's, and it had no search of its own for other sites or paths.", "search": "The learned potential PET-OMat-S v1.0.0, corrected to this case's 12 RPBE points, proposed the structures. From 6 unlike places it found 2 sites and traced 1 path between sites, and 4 exchanges with one surface atom, of which DFT followed the lowest if it came within about 0.6 eV of the hops. Every energy here is DFT's, but which sites a saddle joins, and the stability of each point in other directions, rest on that corrected potential. An exchange that DFT didn't follow can still end far below the adatom's lowest site.", "left_out": "The energies have no zero-point or thermal part, and no spin–orbit coupling. The cell is neutral, and the surface has no defects but those named."}, "known_errors": ["No measurement on a strained, capped, alloyed or partly covered metal was compared. Against 87 measured barriers on flat faces, mostly of metals, r²SCAN+rVV10's median error is 26% (0.08 eV), more often too high than too low, which misses our mark of 20%. Between cases that share an adatom or a substrate and differ by over 0.1 eV, it has the right order in 169 of 186 pairs, with a mean error of 47% of the mean difference. The measurements have errors too, and those of different laboratories sometimes differ severalfold. On the 67 that all three have, the median errors are 25% in r²SCAN+rVV10, 26% in PBEsol and 19% in RPBE.", "Against 26 measured adsorption energies of metal atoms, nearly all on metals, r²SCAN+rVV10's median error is 26% (0.53 eV; always guessing the measured median gives 15%), and it binds too strongly in 21. That misses our mark of 10%.", "A harder search from other starts, begun on another potential, was made for 24 random cases of this sort. It changed none of 31 barriers by over 0.03 eV, and 2 more had a value in only one of the searches. Rearranged structures are only met by chance, and it met one over 0.1 eV below the usual search's lowest in 1 of those cases. In one its lowest site was 1.6 eV (20%) higher.", "In 15 random cases on flat metals, two more layers with a finer k-mesh and more vacuum changed barriers by a mean of 0.01 eV (2% of their mean size) and at most 0.03 eV, and adsorption energies by a mean of 0.04 eV (1% or less of their mean size) and at most 0.14 eV. In 1 case the larger cell gave no barrier. In one more the two cells' lowest sites were unlike structures, 2.8 eV apart.", "In 11 random cases on flat metals, a wider cell changed barriers by a mean of 0.01 eV (3% of their mean size) and at most 0.07 eV, and adsorption energies by a mean of 0.04 eV (1% of their mean size) and at most 0.11 eV. In one more the two cells' lowest sites were unlike structures, 1.1 eV apart."], "meanings": "An adsorption energy is from the clean slab and the free atom, and is negative where the atom binds. A barrier for hopping is the highest saddle on the lowest route that was found from the adatom's lowest site to a copy of it, less that site's energy. A structure counts as rearranged, and not as a site, if an atom of the slab has left its place, or if the adatom lies over 2 Å below where it would touch the slab from above (by covalent radii).", "energies_eV": {"barrier for hopping, in the easiest direction": {"RPBE": 0.06, "r²SCAN+rVV10": 0.066}, "adsorption energy": {"RPBE": -3.938, "r²SCAN+rVV10": -4.569}}, "rates_per_second": {"about": "At 25, 100, 250 and 400 °C, for crossing one copy of that saddle from the site that its barrier counts from, by transition-state theory with no tunnelling or recrossing. Every method takes RPBE's prefactors, which treat the adatom alone, on a held slab, as a quantum harmonic oscillator. The prefactors haven't been checked against measurements, and an error of 0.1 eV in a barrier changes a rate 49-fold at 25 °C and 5.6-fold at 400 °C.", "hopping, in the easiest direction": {"prefactor": "2.0e12, 2.0e12, 2.0e12, 2.0e12 (from vibrations of 2.6, 2.6 and 5.7 THz at the site, and 3.4 and 5.7 THz across the saddle)", "RPBE": "1.9e11, 3.1e11, 5.3e11, 7.1e11", "r²SCAN+rVV10": "1.5e11, 2.6e11, 4.6e11, 6.4e11"}}, "routes_in_RPBE": {"barrier for hopping, in the easiest direction": "Routes of this height span the whole plane. On the corrected potential one of them has 2 moves, of 1.4 and 1.4 Å, and advances by (1.2, 2.1) Å."}, "sites_and_saddles_in_RPBE": {"lowest site": {"place": "an hcp hollow (above an atom of the second layer)", "nearest_neighbours_A": "3 Ni at 2.35", "height_over_the_clean_slab's_outermost_atom_A": 1.84, "most_displaced_atom_of_the_slab": "Ni, by 0.07 Å", "adatom's_Bader_charge_e": 0.07, "adatom's_Hirshfeld_moment_muB_along_the_top_layer's": 2.46, "change_in_the_work_function_eV": -0.58, "atoms_around_the_adatom_A": "Ru 0.00 0.00 0.00; Ni -1.29 0.75 -1.81; Ni 0.00 -1.49 -1.81; Ni 1.30 0.75 -1.81; Ni -2.47 -1.43 -1.80; Ni 0.00 2.86 -1.80; Ni 2.48 -1.43 -1.81; Ni 0.00 0.00 -3.89"}, "saddle of the hop": {"energy_over_the_lowest_site_eV": 0.06, "place": "a bridge", "nearest_neighbours_A": "2 Ni at 2.31, 1 Ni at 2.61, 1 Ni at 2.76", "height_over_the_clean_slab's_outermost_atom_A": 1.82, "most_displaced_atom_of_the_slab": "Ni, by 0.15 Å", "adatom's_Bader_charge_e": 0.06, "adatom's_Hirshfeld_moment_muB_along_the_top_layer's": 2.44, "change_in_the_work_function_eV": -0.57, "adatom's_rough_share_of_the_motion_along_the_path": 0.96, "atoms_around_the_adatom_A": "Ru 0.00 0.00 0.00; Ni -1.34 -0.09 -1.87; Ni 1.34 -0.09 -1.87; Ni 0.00 2.00 -1.68; Ni 0.00 -2.19 -1.69; Ni -2.49 2.06 -1.81; Ni 2.49 2.06 -1.81; Ni 2.49 -2.25 -1.82; Ni -2.49 -2.25 -1.82; Ni 0.00 -0.82 -3.88; Ni -3.74 -0.10 -1.83; Ni 3.74 -0.10 -1.83"}, "other site 1": {"energy_over_the_lowest_site_eV": 0.017, "place": "an fcc hollow (above no atom of the second layer)", "nearest_neighbours_A": "3 Ni at 2.35", "height_over_the_clean_slab's_outermost_atom_A": 1.86, "most_displaced_atom_of_the_slab": "Ni, by 0.07 Å", "adatom's_Bader_charge_e": 0.07, "adatom's_Hirshfeld_moment_muB_along_the_top_layer's": 2.46, "change_in_the_work_function_eV": -0.59, "atoms_around_the_adatom_A": "Ru 0.00 0.00 0.00; Ni -1.28 -0.74 -1.82; Ni 0.00 1.48 -1.82; Ni 1.29 -0.74 -1.82; Ni -2.48 1.43 -1.83; Ni 0.00 -2.86 -1.83; Ni 2.48 1.43 -1.83; Ni -1.23 0.71 -3.91; Ni 0.00 -1.43 -3.91; Ni 1.24 0.71 -3.91"}}, "clean_surface": {"work_function_eV": {"RPBE": 4.92, "r²SCAN+rVV10": 5.04}, "top_layer's_d_band_centre_from_the_Fermi_level_eV": {"RPBE": {"Ni": -1.44}}, "largest_Hirshfeld_moment_of_an_atom_muB": {"RPBE": 0.69, "r²SCAN+rVV10": 0.82}}, "free_atom": {"moment_muB": {"RPBE": 4.0, "r²SCAN+rVV10": 4.0}}, "run_times": ["r²SCAN+rVV10 relaxation of a bulk metal in the DFT code (1 atoms): 9 s on 8 vCPUs (AMD EPYC).", "r²SCAN+rVV10 relaxation of a clean slab (64 atoms): 309 s on 16 vCPUs (AMD EPYC).", "RPBE relaxation of a bulk metal in the DFT code (1 atoms): 8 s on 8 vCPUs (AMD EPYC).", "RPBE relaxation of a clean slab, 2 runs (64 atoms): 27 to 422 s each on 16 vCPUs (AMD EPYC, AMD EPYC 9755).", "search for sites and paths on the learned potential PET-OMat-S v1.0.0 (65 atoms): 115 s on 8 vCPUs (AMD EPYC).", "RPBE single points that steer the search in the DFT code, 3 runs (65 atoms): 119 to 190 s each on 16 vCPUs (Intel Xeon).", "search for sites and paths on the learned potential PET-OMat-S v1.0.0, corrected to the DFT points so far, 2 runs (65 atoms): 142 s each on 8 vCPUs (AMD EPYC).", "RPBE points that settle a minimum, and its search for lower states, in the DFT code, 2 runs (65 atoms): 191 to 260 s each on 16 vCPUs (AMD EPYC, Intel Xeon).", "RPBE points that settle a saddle, and its search for lower states, in the DFT code (65 atoms): 272 s on 16 vCPUs (AMD EPYC).", "RPBE single point of a clean slab, with the search for lower states, in the DFT code (64 atoms): 263 s on 16 vCPUs (Intel Xeon).", "RPBE states of a free atom in the DFT code (1 atoms): 16 s on 8 vCPUs (AMD EPYC).", "RPBE single points for the adatom's vibrations in the DFT code, 2 runs (65 atoms): 392 to 452 s each on 16 vCPUs (AMD EPYC 9755, Intel Xeon).", "r²SCAN+rVV10 single point of a clean slab, with the search for lower states, in the DFT code (64 atoms): 328 s on 16 vCPUs (AMD EPYC).", "r²SCAN+rVV10 states of a free atom in the DFT code (1 atoms): 43 s on 8 vCPUs (AMD EPYC).", "r²SCAN+rVV10 points that settle a minimum, and its search for lower states, in the DFT code, 2 runs (65 atoms): 503 to 585 s each on 16 vCPUs (AMD EPYC, Intel Xeon).", "r²SCAN+rVV10 points that settle a saddle, and its search for lower states, in the DFT code (65 atoms): 1,354 s on 16 vCPUs (Intel Xeon)."]}